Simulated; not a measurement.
{"formula": "BaBiGaO4", "space_group": "P2_1/m", "property": "relaxed structure and formation energy", "method": {"name": "r²SCAN", "program": "dft", "known_error": "On oxides and halides in our tests, it missed measured formation enthalpies by 0.07 eV per atom and volumes by 1% on average. Its competing phases and elements may have used any of our builds. Put on one zero, their energies agreed within 0.13 meV per atom in nine of ten, but about one magnetic run in fifty ended in another state."}, "notes": ["A learned potential took the relaxation's first steps, and DFT finished it. No distortion of lower symmetry was looked for, except any that an order of spins or orbitals brings, so the crystal may be unstable against one.", "The values with spin–orbit coupling rest on a further run, with no atom moved. All the others leave it out. In our tests on four compounds of Pb, formation energies lay 0.12 eV per atom below measured enthalpies on average without the coupling, and 0.03 below with it.", "The hull is built from a list of measured and predicted phases of these elements, in the same method. Most of those were relaxed by a learned potential and then loosely by DFT, which in a few left the potential's cell as it was.", "Without spin–orbit coupling, which lowers free atoms of Tl, Pb, Bi and Po, the cohesive energy is too high.", "A label such as O1 counts that element's sites, in the structure's order.", "Our list of phases has no other structure of this formula, so none was compared.", "With spin–orbit coupling a gap in r²SCAN is usually too narrow, so it needn't be nearer the real one than the gap without."], "values": {"formation_energy_eV_per_atom": -2.073, "energy_above_hull_meV_per_atom": 70, "cohesive_energy_eV_per_atom": 4.72, "band_gap_eV": 3.34, "gap_is_direct": false, "least_direct_gap_eV": 3.37, "density_g_per_cm3": 6.3, "volume_Å3_per_atom": 18.08, "magnetic_order": "none", "formation_energy_with_spin_orbit_eV_per_atom": -2.018, "band_gap_with_spin_orbit_eV": 3.2, "least_direct_gap_with_spin_orbit_eV": 3.23, "dimensions_of_bonding": 3, "is_polar": false, "nearest_neighbours_Å": {"Ga–O": 1.82, "Bi–O": 2.11, "Ba–O": 2.55}, "neighbours": {"Ba": "8 O at 2.55 to 3.11 Å", "Bi": "4 O (1 at 2.11, 2 at 2.12 and 1 at 2.75 Å) [BiO₃ trigonal pyramid]", "Ga": "4 O (1 at 1.82 and 3 at 1.86 Å) [GaO₄ tetrahedron, angles 101 to 115°]", "O1": "1 Ga at 1.82 Å, 3 Ba (1 at 2.55 and 2 at 3.11 Å) and 1 Bi at 2.75 Å", "O2": "1 Ga at 1.86 Å, 1 Bi at 2.11 Å (Ga–O–Bi 101°) and 1 Ba at 2.76 Å", "O3": "1 Ga at 1.86 Å, 1 Bi at 2.12 Å (Ga–O–Bi 113°) and 2 Ba at 2.79 and 2.91 Å"}, "shortest_distances_of_other_pairs_Å": {"Bi–Ga": 3.07, "Ba–Ga": 3.44, "Ba–Bi": 3.56, "Bi–Bi": 4.0}, "lowest_mixture_of_other_formulas": [{"formula": "BaBi2O4", "space_group": "C2/m", "share_of_atoms": 0.5, "formation_energy_eV_per_atom": -1.831, "structure_is_by_analogy": true}, {"formula": "BaGa2O4", "space_group": "Cmc2_1", "share_of_atoms": 0.5, "formation_energy_eV_per_atom": -2.454, "structure_is_by_analogy": true}], "energy_above_that_mixture_meV_per_atom": 70}, "structure": {"cell": {"a": 6.38, "b": 5.848, "c": 7.489, "beta": 115.08}, "sites": [["Ba", "2e", 0.2052, 0.25, 0.4677], ["Bi", "2e", 0.3069, 0.25, 0.0352], ["Ga", "2e", 0.78, 0.25, 0.7963], ["O", "2e", 0.9565, 0.25, 0.6596], ["O", "2e", 0.9906, 0.25, 0.061], ["O", "4f", 0.4229, 0.5044, 0.2578]], "relaxed_in": "r²SCAN", "before_relaxation": {"source": "a calculated one from the Alexandria database", "space_group": "P2_1/m", "cell": {"a": 6.414, "b": 5.983, "c": 7.483, "beta": 114.22}, "sites": [["Ba", "2e", 0.2111, 0.25, 0.4673], ["Bi", "2e", 0.301, 0.25, 0.0252], ["Ga", "2e", 0.7793, 0.25, 0.8041], ["O", "2e", 0.9674, 0.25, 0.6718], ["O", "2e", 0.9898, 0.25, 0.0685], ["O", "4f", 0.424, 0.5071, 0.2518]]}}, "notes_on_the_results": {"notes": ["Through its 8 O, Ba shares a face with 1 Bi, edges with 4 Ba and 3 Ga, and corners with 2 Ba, 5 Bi and 2 Ga. Through its 4 O, Bi shares a face with 1 Ba, an edge with 1 Ga, and corners with 5 Ba and 2 Ga. Through its 4 O, Ga shares edges with 3 Ba and 1 Bi, and corners with 2 Ba and 2 Bi.", "The formation energy is relative to bcc Ba, rhombohedral Bi, α-Ga and O₂ molecules.", "No moments survive from a start with parallel spins.", "The band gap is indirect, from a point near k = (0.3, 0, −0.26) to a point near k = (0.5, 0.36, −0.47). The least direct gap lies at a point near k = (0.5, 0.34, −0.46). Here k is in the reciprocal axes of the conventional cell.", "Without spin–orbit coupling, a wide gap in r²SCAN of an oxide of Bi is typically within about 10% of the measured edge of absorption."]}, "run_times": {"relaxation_and_ground_state": ["The learned potential PET-MAD, first guess at the structure, which DFT may not use (14 atoms): 13 s on 4 vCPUs (AMD EPYC).", "r²SCAN single point, 3 runs (14 atoms): from 9 s (24 k-points) to 22 s (160 k-points) on 4 vCPUs (AMD EPYC), summing to 47 s.", "r²SCAN relaxation (14 atoms, 36 k-points, 7 steps): 20 s on 4 vCPUs (AMD EPYC).", "r²SCAN single point with band energies, 2 runs (14 atoms, 36 k-points): 9 s (bands at 60 k-points) and 13 s (bands at 108 k-points) on 16 vCPUs (AMD EPYC).", "r²SCAN single point with band energies (14 atoms, 36 k-points, bands at 41 k-points): 17 s on 4 vCPUs (AMD EPYC).", "r²SCAN+SOC single point with band energies, 2 runs (14 atoms, 24 k-points): 10 s (with a search for the band edges over many further k-points) and 15 s (bands at 16 k-points) on 16 vCPUs (AMD EPYC).", "Together these used 19 vCPU-minutes."]}}